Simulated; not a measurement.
{"series": "Capture at the (-2/-3) level of As on a cation's site, in several hosts", "what_changes": "the host", "about": "These values are gathered from the members' own records, and the series may have further members that aren't given here. A pair of members is compared in the methods that have both. The methods disagree on it if two put it in opposite orders, each by more than any stated margin, and it's otherwise too close to tell if one is within that margin. Signs are counted likewise. A percentage is null where the mean size is within the margin. Agreement between methods doesn't show that they're right.", "quantities": [{"quantity": "the level above the valence band, in eV", "methods_and_checks": ["DFT, in supercells of 120 to 224 sites, with the screened hybrid HSE06, r²SCAN with 1/ε∞ of exact exchange (DD-r²SCAN), the middle-range hybrid HISS and plain r²SCAN. Each has its own band edges and its own curves, along the line between the two charges' minima. A small v is a vacancy. HSE06's levels passed their lab check, missing 55 measured ones, mostly in Si, Ge and GaN, by 0.13 eV on average (10% of the gap), while HISS's and r²SCAN's failed it. HSE06's differences within a host missed by 0.14 eV, nearly their own mean size, its only three in oxides were about 0.4 eV too shallow, and no gate oxide or silicon nitride was checked."], "members": [{"member": "As_Zr in monoclinic ZrO₂", "note": "-2 is never the stable charge. Its own record has further notes. The search for starts, in HSE06 or r²SCAN, met a state well under its own lowest As_Zr(-3), at this charge or another, in which the host had rearranged further or another defect had formed. That state wasn't taken as a start.", "HSE06": 4.86, "DD-r²SCAN": 5.33, "HISS": 5.64, "r²SCAN": 4.04}, {"member": "As_Hf in monoclinic HfO₂", "note": "-2 is never the stable charge. -3 is never the stable charge. Its own record has further notes.", "HSE06": 5.11, "DD-r²SCAN": 5.66, "HISS": 5.87, "r²SCAN": 4.29}, {"member": "As_Si in β-Si₃N₄", "note": "-2 is never the stable charge. Its own record has further notes. In As_Si(-2), As has left its site. In As_Si(-3), As has left its site.", "HSE06": 4.8, "DD-r²SCAN": 5.42, "HISS": 5.39, "r²SCAN": 4.18}, {"member": "As_Al in α-Al₂O₃", "note": "-3 is never the stable charge.", "HSE06": 7.7, "DD-r²SCAN": 8.66, "HISS": 8.34, "r²SCAN": 6.9}], "agreement": {"margin": 0.03, "all methods": {"on_each_member's_sign": {"agree": 4, "disagree": 0}, "on_each_pair's_order": {"agree": 5, "disagree": 1}}, "DD-r²SCAN against HSE06": {"on_each_member's_sign": {"agree": 4, "disagree": 0}, "on_each_pair's_order": {"agree": 5, "disagree": 1}, "mean_difference": 0.65, "mean_absolute_difference_as_percent_of_the_mean_size": 11.6, "mean_absolute_difference_in_changes_between_members_as_percent_of_their_mean_size": 17.2}, "HISS against HSE06": {"on_each_member's_sign": {"agree": 4, "disagree": 0}, "on_each_pair's_order": {"agree": 6, "disagree": 0}, "mean_difference": 0.692, "mean_absolute_difference_as_percent_of_the_mean_size": 12.3, "mean_absolute_difference_in_changes_between_members_as_percent_of_their_mean_size": 7.7}, "r²SCAN against HSE06": {"on_each_member's_sign": {"agree": 4, "disagree": 0}, "on_each_pair's_order": {"agree": 5, "disagree": 1}, "mean_difference": -0.765, "mean_absolute_difference_as_percent_of_the_mean_size": 13.6, "mean_absolute_difference_in_changes_between_members_as_percent_of_their_mean_size": 6.9}}}, {"quantity": "the mean of the two charges' relaxation energies, in eV", "methods_and_checks": ["DFT, in supercells of 120 to 224 sites, with the screened hybrid HSE06, r²SCAN with 1/ε∞ of exact exchange (DD-r²SCAN), the middle-range hybrid HISS and plain r²SCAN. Each has its own band edges and its own curves, along the line between the two charges' minima. A small v is a vacancy. These missed their lab check: 20 in HSE06, mostly in GaN, were too large by 0.17 eV on average (53% of their mean), as an offset and not a factor, though changes within a host were good to 28%."], "members": [{"member": "As_Zr in monoclinic ZrO₂", "note": "-2 is never the stable charge. Its own record has further notes. r²SCAN's rests on an extended curve.", "HSE06": 1.11, "DD-r²SCAN": 1.16, "HISS": 1.24, "r²SCAN": 0.98}, {"member": "As_Hf in monoclinic HfO₂", "note": "-2 is never the stable charge. -3 is never the stable charge. Its own record has further notes.", "HSE06": 1.24, "DD-r²SCAN": 1.28, "HISS": 1.35, "r²SCAN": 1.11}, {"member": "As_Si in β-Si₃N₄", "note": "-2 is never the stable charge. Its own record has further notes. In As_Si(-2), As has left its site. In As_Si(-3), As has left its site.", "HSE06": 1.16, "DD-r²SCAN": 1.2, "HISS": 1.21, "r²SCAN": 1.13}, {"member": "As_Al in α-Al₂O₃", "note": "-3 is never the stable charge. HSE06's and r²SCAN's rest on an extended curve.", "HSE06": 2.04, "DD-r²SCAN": 2.22, "HISS": 2.21, "r²SCAN": 1.97}], "agreement": {"margin": 0.03, "all methods": {"on_each_member's_sign": {"agree": 4, "disagree": 0}, "on_each_pair's_order": {"agree": 4, "disagree": 0, "too_close_to_tell": 2}}, "DD-r²SCAN against HSE06": {"on_each_member's_sign": {"agree": 4, "disagree": 0}, "on_each_pair's_order": {"agree": 6, "disagree": 0}, "mean_difference": 0.0775, "mean_absolute_difference_as_percent_of_the_mean_size": 5.6, "mean_absolute_difference_in_changes_between_members_as_percent_of_their_mean_size": 15.0}, "HISS against HSE06": {"on_each_member's_sign": {"agree": 4, "disagree": 0}, "on_each_pair's_order": {"agree": 5, "disagree": 0, "too_close_to_tell": 1}, "mean_difference": 0.115, "mean_absolute_difference_as_percent_of_the_mean_size": 8.3, "mean_absolute_difference_in_changes_between_members_as_percent_of_their_mean_size": 13.2}, "r²SCAN against HSE06": {"on_each_member's_sign": {"agree": 4, "disagree": 0}, "on_each_pair's_order": {"agree": 5, "disagree": 0, "too_close_to_tell": 1}, "mean_difference": -0.09, "mean_absolute_difference_as_percent_of_the_mean_size": 6.5, "mean_absolute_difference_in_changes_between_members_as_percent_of_their_mean_size": 12.5}}}, {"quantity": "the classical barrier to capturing an electron, in eV, where the level is in the gap and the curves give one under 2.5", "methods_and_checks": ["DFT, in supercells of 120 to 224 sites, with the screened hybrid HSE06, r²SCAN with 1/ε∞ of exact exchange (DD-r²SCAN), the middle-range hybrid HISS and plain r²SCAN. Each has its own band edges and its own curves, along the line between the two charges' minima. A small v is a vacancy. These missed their lab check: half of 16 in HSE06 were 0.12 to 2.3 eV where the measured activation energy is under 0.09, so a high one doesn't show that the real capture is slow."], "members": [{"member": "As_Zr in monoclinic ZrO₂", "note": "-2 is never the stable charge. Its own record has further notes.", "DD-r²SCAN": 0.06}, {"member": "As_Hf in monoclinic HfO₂", "note": "-2 is never the stable charge. -3 is never the stable charge. Its own record has further notes.", "HSE06": 0.09, "DD-r²SCAN": 0.03, "HISS": 0.09}, {"member": "As_Si in β-Si₃N₄", "note": "-2 is never the stable charge. Its own record has further notes. In As_Si(-2), As has left its site. In As_Si(-3), As has left its site.", "HSE06": 0.01, "DD-r²SCAN": 0.03, "HISS": 0.0, "r²SCAN": 0.02}, {"member": "As_Al in α-Al₂O₃", "note": "-3 is never the stable charge. DD-r²SCAN's rests on an extended curve.", "DD-r²SCAN": 0.07}]}]}